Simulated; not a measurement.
{"formula": "Y2Pt4CuGe3", "space_group": "P-4m2", "property": "optical response and colour of a metal", "method": {"name": "r²SCAN", "program": "dft", "known_error": "In our tests on 21 metals, its reflectance near 633 nm missed the measured one by 4 percentage points in the median, but by 19 to 28 in copper, TiN and AuAl₂, and in an earlier test by 38 in VN."}, "notes": ["The spectrum is that of independent particles, without local fields or spin–orbit coupling. The free electrons' damping isn't calculated, but taken as 0.1 eV. The transitions between bands are smeared by 0.1 eV, and their lifetimes, which would smooth peaks and dips, are left out.", "A reflectance is a flat surface's at normal incidence, and the colour is that of its mirror reflection in daylight. They and ε are means over polarisations. The film is free-standing and has that mean ε, and the sunlight is AM1.5G. The sphere is far smaller than the wavelength, and a value for a range is a mean over photon energy.", "The lowest plasmon is taken as the first energy at which ε₁ rises through zero with an ε₂ under 2, or under 5 if that zero is sharp. The strongest peak of energy loss can lie far higher. Over 8 eV ε₁ often grazes zero, so the plasmon can be many eV wide, and another zero could have counted. Its energy hasn't been tested against measurement."], "structure": {"cell": {"a": 4.222, "c": 10.149}, "sites": [["Y", "2g", 0, 0.5, 0.2587], ["Pt", "1a", 0, 0, 0], ["Pt", "1b", 0.5, 0.5, 0], ["Pt", "2g", 0, 0.5, 0.6307], ["Cu", "1c", 0.5, 0.5, 0.5], ["Ge", "1d", 0, 0, 0.5], ["Ge", "2g", 0, 0.5, 0.8653]], "relaxed_in": "r²SCAN", "starting_structure": "a calculated one from the Alexandria database"}, "values": {"unscreened_plasma_energy_of_free_electrons_eV": 4.26, "least_unscreened_plasma_energy_over_polarisations_eV": 3.15, "polarisation_of_plasmon_and_onset": "across c", "lowest_plasmon_eV": 15.22, "interband_onset_eV": null, "reflectance_percent": {"450 nm": 41, "550 nm": 45, "633 nm": 53, "650 nm": 54}, "permittivity_at_633_nm": {"ε1": -3.6, "ε2": 14}, "interband_ε2": {"0.5 eV": 51, "0.75 eV": 44, "1 eV": 28, "1.25 eV": 22, "1.5 eV": 19, "2 eV": 13, "3 eV": 10, "5 eV": 7.7}, "plasmonic_quality_−ε1/ε2_at_633_nm": 0.26, "colour_CIELAB": {"L*": 73, "a*": 4, "b*": 6, "C*": 8}, "sunlight_absorbed_by_an_opaque_piece_percent": 44, "daylight_through_a_10_nm_film_percent": 36, "width_of_hyperbolic_range_eV": 0.0, "absorption_of_a_small_sphere_in_water_um2_per_um3": {"400 to 700 nm": 20, "700 to 1350 nm": 6.9}, "mean_interband_ε2_from_800_to_2500_nm": 32}, "ground_state": {"method": "r²SCAN", "program": "dft", "energy_above_hull_meV_per_atom": 20, "magnetic_order": "none"}, "notes_on_the_results": {"notes": ["The free electrons' plasma energy is 4.26 eV (4.7 across c and 3.1 along c). The plasmon is given for light polarised across c, where the crystal conducts best. That polarisation's ε₁ first rises through zero at 2.15 eV, but with an ε₂ of 10 that is too damped to count as a plasmon. The lowest zero that is sharp, or has little loss, is the plasmon at 15.22 eV.", "For light polarised across c, the ε₂ of the transitions between bands is already over 1 at 0.3 eV, the lowest energy that is looked at, so no onset is given. A clear window, in which it stays under 1 just above the plasmon, is looked for only where the plasmon lies under 5 eV.", "At 633 nm, by axis, ε is −2.0 + 13i across c and −6.9 + 17i along c. Depending on the polarisation, it reflects 50% across c and 60% along c, a contrast of 11 points by the unrounded values.", "The absorption of a small sphere of it in water has no strong, clear peak between 0.5 and 5 eV, but rises to 57 μm² per μm³ by 5 eV. The sphere's plasmon needs ε₁ near −3.5 and a small ε₂.", "From 4.57 eV to 6.97 eV, ε₁ is negative for one polarisation and positive for another, and that is the widest of several such stretches. But to count as hyperbolic it has to be larger in size than ε₂ in both, and no such range is 0.05 eV wide. Within that stretch it comes nearest at 6.68 eV, where ε is 0.74 + 6.2i across c and −1.0 + 5.4i along c."]}, "run_times": {"this_property": ["r²SCAN single point with independent-particle optics (10 atoms, 300 k-points, 75-point k-mesh for the optics, 166 bands, k·p interpolation between the k-points): 99 s on 4 vCPUs (AMD EPYC)."]}}